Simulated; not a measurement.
{"film": "amorphous In–Ga–Zn oxide (In:Ga:Zn = 3:1:1)", "defect": "an oxygen vacancy", "method": "Plane-wave PAW DFT in VASP 6.6.1, with the potentials In_d, Ga_d_GW, Zn, O and H, at 450 eV, in a periodic amorphous cell of about 72 metal atoms, made self-consistent at the one k-point (¼, ¼, ¼). Each run begins with a rough one in PBEsol, which in a charged cell gives a BRMIX warning, as it starts from neutral atoms. Every run is a single point at a structure that r²SCAN relaxed in our DFT code, in a cell that a learned potential had quenched. A defect's structure is a minimum from a search about one site. It needn't be the lowest there, nor its charge the stable one. The cell has one defect for about 100 O, and a uniform background cancels any charge. Its O are matched to the perfect film's by the least movement, which also names any vacant site, and a distance from the defect is from the nearest of that site and its H. The O K edge is the absorption of X-rays by one O's 1s electron, in the dipole approximation, as the mean of three polarisations. The cell is made self-consistent, without spin, with a whole 1s electron or half of one taken from that O and from the cell, in the meta-GGA r²SCAN or LAK. With that density held, the empty levels are found at four special k-points. A line's energy is its level, plus the cost in total energy of the whole hole in the same functional, plus one constant for each method, which puts crystalline ZnO's highest peak at 537.6 eV, the median of seven published spectra, which span 1.1 eV. Lines are Gaussians, 1 eV wide at half height, and there are no vibrations or excitations of a second electron. Everything is for 528 to 548 eV. The edge is where the cross-section first reaches 0.25 Mb, the mean energy is weighted by it, and a peak is a maximum that stands out by 3% of the highest. An initial-state shift is the depth of r²SCAN's 1s level with no hole, less the mean in the perfect cell. For that, the levels of the half of the atoms that lie furthest from the defect are aligned with the perfect cell's. The O is the hydroxyl's, or at a vacancy the one within 4 Å whose level the vacancy changes most, up or down. It's compared with the O at the same site of the perfect film. A film's spectrum would be the mean over all its O. In, Ga and Zn count as bonded to O within 2.65, 2.35 and 2.5 Å, and to H within 2.45, 2.2 and 2.25, and H to O within 1.3.", "film's_making": "The film is modelled by 8 cubic, periodic and stoichiometric cells of 168 atoms, with no surface and no hydrogen of their own. A learned potential cooled each from a melt, at 10 K/ps from 1,900 to 700 K, at no pressure. r²SCAN relaxed the cells to zero pressure, though a cube keeps a shear stress of about 1 GPa, and aged them: it put a vacancy (neutral, and +2) or a proton at each O, or a hydride beside each metal atom, relaxed, undid that and relaxed again, and kept any form that was over 0.04 eV lower with no O–O or metal–metal bond. A wider search can still find lower ones. A sputtered or ALD film isn't made so, and its structure may differ.", "known_errors": "At three sites in r²SCAN with a whole hole, a 3×3×3 mesh in place of the four k-points changed the cross-section by 1% on average, and moved the edge and peaks by at most 0.1 eV, though a faint peak can come or go. No larger cell was tried, and no second code has repeated a spectrum.", "lab_check": "Six measured peaks of crystalline β-Ga₂O₃, In₂O₃ and Mg(OH)₂ were compared with our nearest ones. On the scale that we had fixed beforehand, from the highest peaks of ZnO and MgO, r²SCAN's with a whole hole were 1.0 eV off on average, or 30% of the peaks' spacing, which misses our bar of 15%. That matched different peaks of MgO, so after seeing the spectra we set the scale here on ZnO alone. On it the miss is 0.5 eV (15%) with a whole hole in either functional, which is no fresh test. Half a hole does as well on the oxides, but gives no separate first peak in the hydroxide. The heights weren't checked, and we found no measured spectrum of a film like these or of a defect.", "series": "O K edges: oxygen vacancies in amorphous In–Ga–Zn oxide (In:Ga:Zn = 3:1:1)", "cell": {"name": "cell 8, site 110", "atoms_with_no_defect": "In42 Ga14 Zn14 O98", "side_Å": 12.97, "film's_density_g/cm³": 6.27}, "charge": "0", "metals_about_the_vacant_site_in_the_perfect_film": "In2Zn2", "atoms_within_4_Å_of_the_defect_or_described_below,_by_their_numbers_in_this_cell,_xyz_in_Å": "the vacant site: 0.00 0.00 0.00; Zn 69: 1.02 -1.00 -0.14; Zn 64: -1.34 0.32 -0.47; In 33: 1.47 1.71 0.70; O 76: -2.10 0.16 1.52; In 19: -1.29 -1.82 1.39; O 125: 2.22 -0.21 1.41; O 96: 0.24 -2.78 0.37; O 82: -2.20 -1.76 -0.72; O 156: -2.07 2.26 -0.55; O 140: 0.40 1.90 2.49; O 135: 2.48 1.59 -1.17; O 144: 2.73 -1.27 -1.01; O 146: -2.38 0.30 -2.40; O 160: -0.23 -1.31 3.18; Zn 67: -0.70 -3.22 -1.50; In 31: -0.73 0.96 -3.48; O 162: 0.66 3.62 -0.12; In 39: -1.18 0.72 3.42; In 35: 2.56 0.10 -2.66; Ga 48: -0.81 3.45 -1.20; O 70: 0.76 -0.38 -3.68; In 41: 1.70 -0.18 3.44; O 143: -0.11 2.78 -2.74", "about_this_form": ["In r²SCAN this form's highest filled level lies 0.3 to 0.7 eV under the conduction edge. "], "O": "atom 76", "is": "the most changed O within 4 Å", "neighbours_(and_how_many_O_each_metal_has)": "Ga at 1.88 Å (4 O), Zn at 2.14 Å (4 O), In at 2.14 Å (5 O), In at 2.18 Å (6 O)", "from_the_defect_Å": 2.6, "in_the_perfect_film": "Ga at 1.86 Å (4 O), In at 2.14 Å (6 O), Zn at 2.15 Å (5 O), In at 2.17 Å (6 O)", "moved_from_there_Å": 0.17, "initial-state_shift_in_r²SCAN_eV": 0.47, "of_which_the_change_from_the_perfect_film_eV": 0.36, "absorption_in_the_perfect_film": {"cross-section_in_Mb_at_every_0.5_eV_from_528_eV": {"r²SCAN, whole hole": "0.00 0.00 0.00 0.00 0.00 0.01 0.03 0.06 0.13 0.23 0.42 0.68 0.91 1.03 1.01 0.97 0.99 0.90 0.77 0.82 0.94 0.92 0.81 0.77 0.72 0.58 0.49 0.47 0.42 0.38 0.37 0.36 0.32 0.29 0.24 0.19 0.17 0.19 0.22 0.24 0.26", "r²SCAN, half a hole": "0.00 0.00 0.00 0.00 0.01 0.02 0.05 0.10 0.16 0.23 0.39 0.58 0.77 0.92 0.95 0.96 1.03 0.97 0.88 0.99 1.13 1.15 1.16 1.13 0.95 0.77 0.70 0.64 0.57 0.52 0.50 0.46 0.42 0.34 0.26 0.22 0.22 0.25 0.27 0.29 0.31", "LAK, whole hole": "0.00 0.00 0.00 0.00 0.00 0.01 0.03 0.06 0.13 0.22 0.39 0.65 0.91 1.04 1.00 0.96 1.00 0.92 0.77 0.79 0.88 0.85 0.75 0.71 0.68 0.56 0.48 0.46 0.42 0.37 0.37 0.36 0.31 0.28 0.24 0.19 0.16 0.18 0.21 0.23 0.25"}, "peaks_in_eV_(and_Mb)": {"r²SCAN, whole hole": "534.6 (1.03), 538.1 (0.95)", "r²SCAN, half a hole": "536.1 (1.04), 539.2 (1.16)", "LAK, whole hole": "534.6 (1.04), 536.0 (1.00), 538.1 (0.89)"}, "edge_eV": {"r²SCAN, whole hole": 532.56, "r²SCAN, half a hole": 532.57, "LAK, whole hole": 532.61}, "mean_energy_eV": {"r²SCAN, whole hole": 538.33, "r²SCAN, half a hole": 538.74, "LAK, whole hole": 538.31}}, "absorption_with_the_defect": {"cross-section_in_Mb_at_every_0.5_eV_from_528_eV": {"r²SCAN, whole hole": "0.00 0.00 0.00 0.00 0.00 0.01 0.04 0.11 0.21 0.31 0.42 0.60 0.88 1.15 1.13 1.04 0.98 0.83 0.73 0.76 0.81 0.84 0.77 0.67 0.63 0.58 0.50 0.45 0.42 0.40 0.36 0.35 0.36 0.34 0.28 0.21 0.17 0.18 0.22 0.24 0.25", "r²SCAN, half a hole": "0.00 0.00 0.00 0.00 0.01 0.04 0.09 0.17 0.25 0.31 0.38 0.54 0.83 1.06 1.11 1.11 1.02 0.90 0.89 0.97 1.06 1.08 1.00 0.93 0.84 0.75 0.67 0.61 0.56 0.50 0.46 0.47 0.46 0.39 0.29 0.23 0.22 0.24 0.26 0.28 0.30", "LAK, whole hole": "0.00 0.00 0.00 0.00 0.00 0.01 0.04 0.11 0.20 0.29 0.42 0.59 0.89 1.15 1.10 1.02 0.99 0.83 0.72 0.72 0.76 0.78 0.72 0.63 0.59 0.54 0.48 0.44 0.42 0.39 0.36 0.34 0.35 0.33 0.27 0.21 0.17 0.18 0.21 0.23 0.25"}, "peaks_in_eV_(and_Mb)": {"r²SCAN, whole hole": "534.7 (1.17), 538.4 (0.84)", "r²SCAN, half a hole": "535.2 (1.11), 538.3 (1.09)", "LAK, whole hole": "534.6 (1.17), 538.4 (0.78)"}, "edge_eV": {"r²SCAN, whole hole": 532.22, "r²SCAN, half a hole": 531.97, "LAK, whole hole": 532.27}, "mean_energy_eV": {"r²SCAN, whole hole": 538.27, "r²SCAN, half a hole": 538.56, "LAK, whole hole": 538.25}}, "change_from_the_perfect_film_eV": {"edge": {"r²SCAN, whole hole": -0.34, "r²SCAN, half a hole": -0.59, "LAK, whole hole": -0.33}, "mean energy": {"r²SCAN, whole hole": -0.06, "r²SCAN, half a hole": -0.18, "LAK, whole hole": -0.06}}, "run_times": ["r²SCAN ground state, with core levels and field gradients, in VASP, 2 runs (167 to 168 atoms): 418 to 690 s each on 16 vCPUs (AMD EPYC).", "r²SCAN single point with a core hole, and its absorption at that density, in VASP, 2 runs (167 to 168 atoms): 1,356 to 1,878 s each on 16 vCPUs (AMD EPYC).", "r²SCAN single point with half a core hole, and its absorption at that density, in VASP, 2 runs (167 to 168 atoms): 1,358 to 3,346 s each on 16 vCPUs (AMD EPYC).", "LAK single point with a core hole, and its absorption at that density, in VASP, 2 runs (167 to 168 atoms): 2,476 to 3,754 s each on 16 vCPUs (AMD EPYC).", "LAK ground state, with core levels and field gradients, in VASP, 2 runs (167 to 168 atoms): 721 to 943 s each on 16 vCPUs (AMD EPYC, Intel Xeon)."]}